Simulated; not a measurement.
{"formula": "SrAlH5", "space_group": "Pbcm", "property": "band gap under pressure", "method": {"name": "r²SCAN, from cells of slightly less and more volume with the shape and atoms relaxed, at 0 K", "program": "dft", "known_error": "In our tests of r²SCAN on nine mostly stiff crystals without moments, the gap's dE/d ln V was on average 1.0 eV from the measured one and its dE/dP 7 meV per GPa, though a soft crystal's error per GPa can be many times that."}, "notes": ["The remaining notes are on the crystal's structure and ground state.", "A real form can lie above another if it is made at high pressure or temperature. DFT can also misrank two forms, as r²SCAN puts rutile above anatase, and hcp Co above bcc.", "The gap in r²SCAN is typically 20 to 30% too narrow, by our tests."], "caution": "Some of these results are doubtful; see the notes after them.", "values": {"gap_slope_with_pressure_meV_per_GPa": 12.0, "gap_slope_with_log_volume_eV": -0.53, "least_direct_gap_slope_with_log_volume_eV": -1.39, "hydrostatic_bulk_modulus_GPa": 44.4}, "structure": {"cell": {"a": 4.633, "b": 12.482, "c": 5.023}, "sites": [["Sr", "4d", 0.2227, 0.0966, 0.25], ["Al", "4d", 0.2212, 0.8358, 0.25], ["H", "4c", 0.9527, 0.25, 0], ["H", "4d", 0.0993, 0.4077, 0.25], ["H", "4d", 0.4871, 0.2617, 0.25], ["H", "8e", 0.3185, 0.5785, 0.5022]], "relaxed_in": "r²SCAN", "starting_structure": "a measured one, of the deuterated compound, from the Crystallography Open Database"}, "ground_state": {"method": "r²SCAN", "program": "dft", "energy_above_hull_meV_per_atom": 8, "band_gap_eV": 3.4, "magnetic_order": "none"}, "notes_on_the_results": {"notes": ["With 2% less and more volume (steps of 0.02 in ln V), and the shape and atoms relaxed, the pressure changes by +0.93 and −0.85 GPa, which is a bulk modulus of 44.4 GPa. Each 1% of volume changes a by 0.46%, b by 0.25% and c by 0.29%.", "The r²SCAN gap changes by +11 meV when squeezed and by −10 meV when stretched, so dE/d ln V is −0.53 eV and dE/dP is 12.0 meV per GPa.", "The least direct gap changes by +30 meV when squeezed and by −25 meV when stretched, so its dE/d ln V is −1.39 eV and its dE/dP is 31.2 meV per GPa.", "A slope of under 1 eV in the volume is within the method's error, so even its sign is unsure.", "The remaining notes are on the crystal's structure and ground state.", "The crystal lies 8 meV per atom above another structure of this formula, one from the Materials Project in space group P2_12_12_1."]}, "run_times": {"this_property": ["r²SCAN relaxation in a fixed cell, 6 runs (28 atoms, 128 k-points): from 10 s (1 step) to 17 s (5 steps) on 16 vCPUs (AMD EPYC), summing to 82 s.", "r²SCAN single point with band energies, 3 runs (28 atoms, 32 k-points): from 4 s (bands at 33 k-points) to 9 s (bands at 34 k-points) on 16 vCPUs (AMD EPYC), summing to 21 s.", "Together these used 27 vCPU-minutes."]}}